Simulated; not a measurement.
{"formula": "ZrAu2Zn2", "space_group": "Cmcm", "property": "orbital make-up of the electronic states", "method": {"name": "r²SCAN, with Löwdin's projections of the states", "program": "our DFT code", "known_error": "In our tests on 61 crystals, our DFT code and VASP agreed within 0.05 eV on a centre and 1 point on a share nine times in ten, but another choice of orbitals often changes a share by 10 to 60% of itself, and typically moves a centre by 0.1 eV, or by 0.3 for an early metal's d and 0.7 for a metal's p."}, "notes": ["Our DFT code projects the states on free atoms' orbitals, made orthogonal by Löwdin's method, and our own script averages over energy, so counts and shares are approximate.", "A shell's centre is the mean energy of the middle 80% of its filled states, over all its element's atoms, and its marks are the means around their 10% and 90% points. Its count includes its share of the bonds, so a formally empty shell has one too.", "In our tests against measurement (in arXiv:1505.05245 and arXiv:2007.11150), r²SCAN put the d states of Zn and Cd 1.6 to 3.2 eV too high.", "Energies are from the Fermi level, and states are counted down to −12 eV, or −17 for Zr 4d and Zn 3d. A shell may have gaps between its marks, so its centre is a mean and needn't be a level. Weight in a distant band can pull a mark far out, and the centre too.", "Densities of states are of both spins, and are converged to about 5%, except beside narrow peaks and in dips. Those at the Fermi level are averaged over about 0.1 eV, so beside a steep edge they take in its tail.", "The rest of the states lies in shells that aren't named, such as most elements' outer s, or in no orbital, as between the atoms. Most metals' empty p shells aren't projected on, so their neighbours' counts and shares take in part of that weight.", "These states are calculated without spin–orbit coupling, which would split Au 5d."], "structure": {"cell": {"a": 4.372, "b": 17.216, "c": 4.552}, "sites": [["Zr", "4c", 0, 0.1465, 0.25], ["Au", "4c", 0, 0.7478, 0.25], ["Au", "4c", 0, 0.9501, 0.25], ["Zn", "4c", 0, 0.3524, 0.25], ["Zn", "4c", 0, 0.5403, 0.25]], "relaxed_in": "r²SCAN", "starting_structure": "a calculated one from the Alexandria database"}, "values": {"filled_shells": {"Zr 4d": {"electrons_per_atom": 3.5, "centre_eV": -2.59, "lower_mark_eV": -6.6, "upper_mark_eV": -0.3}, "Au 5d": {"electrons_per_atom": 9.6, "centre_eV": -5.22, "lower_mark_eV": -6.7, "upper_mark_eV": -3.8}, "Zn 3d": {"electrons_per_atom": 10.0, "centre_eV": -7.64, "lower_mark_eV": -8.0, "upper_mark_eV": -6.9}}, "states_at_the_fermi_level_per_eV_per_atom": 0.3, "mean_states_per_eV_per_atom_in_ranges_from_the_fermi_level": {"−1.5 to 0 eV": 0.42, "−0.3 to 0 eV": 0.37, "0 to 0.3 eV": 0.27, "0 to 1.5 eV": 0.38}, "shares_at_the_fermi_level_percent": {"Zr 4d": 55, "Au 5d": 10, "Zn 3d": 1, "the rest": 34}, "states_at_the_fermi_level_per_eV_per_atom_of_its_element": {"Zr 4d": 0.84, "Au 5d": 0.076, "Zn 3d": 0.006}}, "ground_state": {"method": "r²SCAN", "program": "our DFT code", "energy_above_hull_meV_per_atom": 39, "magnetic_order": "none"}, "notes_on_the_results": {"notes": ["Within 1.5 eV of the Fermi level the density of states, per eV and atom and averaged over about 0.1 eV, is highest (0.60) at the upper end of that range. Within 1.5 eV of the Fermi level it is lowest (0.21) at +0.45 eV."]}, "run_times": {"this_property": ["Our DFT code, r²SCAN single point with density of states (10 atoms, 648 k-points, 3,840-point k-mesh for the density of states): 43 s on 16 vCPUs (AMD EPYC)."]}}